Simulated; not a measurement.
{"formula": "Y3InS6", "space_group": "Cmc2_1", "property": "effective masses", "method": {"name": "r²SCAN without spin–orbit coupling or phonons, as the bare bands' conductivity masses, averaged over each edge's carriers at 300 K", "program": "The DFT code and BoltzTraP2 26.3.1", "known_error": "In our tests against HSE06 with spin–orbit coupling, r²SCAN's mean masses were 8% off for the electrons of 12 semiconductors and 13% off for the holes of nine, which were mostly too light."}, "notes": ["A carrier's mass is the harmonic mean over directions.", "The distance to the next band is the least at one k-point, among the states within 0.1 eV of the edge.", "Coordinates of k are in the reciprocal axes of the conventional cell.", "The remaining notes are on the crystal's structure and ground state.", "The gap in r²SCAN is typically 20 to 30% too narrow, by our tests."], "values": {"electron_mass_mₑ": 1.0, "electron_masses_by_direction_mₑ": {"along c": 0.66, "along b": 1.1, "along a": 2.1}, "electron_density_of_states_mass_mₑ": 2.6, "effective_density_of_conduction_states_at_300_K_per_cm3": 1e+20, "conduction_bottom_at": "near k = (0.25, 0, 0.41)", "distance_to_the_next_conduction_band_eV": 0.0, "hole_mass_mₑ": 0.76, "hole_masses_by_direction_mₑ": {"along a": 0.31, "along c": 1.4, "along b": 10}, "hole_density_of_states_mass_mₑ": 1.5, "effective_density_of_valence_states_at_300_K_per_cm3": 4.5e+19, "valence_top_at": "zone-boundary point k = (0, 1, 0)", "distance_to_the_next_valence_band_eV": 0.19}, "structure": {"cell": {"a": 10.72, "b": 13.388, "c": 6.594}, "sites": [["Y", "4a", 0, 0.096, 0], ["Y", "8b", 0.1865, 0.4009, 0.0863], ["In", "4a", 0, 0.2986, 0.6129], ["S", "4a", 0, 0.2806, 0.2464], ["S", "4a", 0, 0.466, 0.7821], ["S", "8b", 0.1627, 0.031, 0.2912], ["S", "8b", 0.1719, 0.2279, 0.8167]], "relaxed_in": "r²SCAN", "starting_structure": "a calculated one from the Alexandria database"}, "ground_state": {"method": "r²SCAN", "program": "dft", "energy_above_hull_meV_per_atom": 13, "magnetic_order": "none"}, "run_times": {"this_property": ["r²SCAN single point with band energies, 6 runs (20 atoms, 24 k-points): from 11 s (bands at 27 k-points) to 65 s (bands at 320 k-points) on 16 vCPUs (AMD EPYC), summing to 4.7 min.", "r²SCAN single point with band energies (20 atoms, 24 k-points, bands at 1 k-point): 13 s on 4 vCPUs (AMD EPYC).", "BoltzTraP2, band interpolation and Boltzmann transport (20 atoms, 8 bands, 670 irreducible k-points): 13 s on 4 vCPUs (AMD EPYC).", "Together these used 77 vCPU-minutes."]}}